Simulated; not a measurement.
{"film": "amorphous In–Zn oxide (In:Zn = 1:2)", "defect": "an oxygen vacancy", "method": "Plane-wave PAW DFT in VASP 6.6.1, with the potentials In_d, Ga_d_GW, Zn, O and H, at 450 eV, in a periodic amorphous cell of about 72 metal atoms, made self-consistent at the one k-point (¼, ¼, ¼). Each run begins with a rough one in PBEsol, which in a charged cell gives a BRMIX warning, as it starts from neutral atoms. Every run is a single point at a structure that r²SCAN relaxed in our DFT code, in a cell that a learned potential had quenched. A defect's structure is a minimum from a search about one site. It needn't be the lowest there, nor its charge the stable one. The cell has one defect for about 100 O, and a uniform background cancels any charge. Its O are matched to the perfect film's by the least movement, which also names any vacant site, and a distance from the defect is from the nearest of that site and its H. r²SCAN and LAK are meta-GGAs, and HSE06 is a screened hybrid. A quadrupole coupling, as NMR sees it, is C_Q = eQV_zz/h, where V_zz is the largest principal value in size of the electric field gradient at the nucleus, with the atoms at rest and no spin. η is that tensor's asymmetry, from 0 to 1, and near 1 the sign of C_Q means little. Q is 2.85783 for ²H, −25.58 for ¹⁷O, 772 for ¹¹⁵In, 107 for ⁷¹Ga and 122 for ⁶⁷Zn, in mb (Pyykkö, Mol. Phys. 116, 1328, 2018), the last good to 8%. The cores are frozen, so their polarisation is left out. The atoms described are any H, any hydroxyl's O, the nearest metal to any H on metal and, where electrons are trapped, the nearby metal or pair of metals whose spheres gain most s electrons in r²SCAN. Beside an H, those must also match the metals that hold the electrons in our DFT code. If that leaves no O or no metal, the most changed one is added, which is that within 4 Å whose 1s level the defect moves most, up or down. In, Ga and Zn count as bonded to O within 2.65, 2.35 and 2.5 Å, and to H within 2.45, 2.2 and 2.25, and H to O within 1.3.", "film's_making": "The film is modelled by 7 cubic, periodic and stoichiometric cells of 156 atoms, with no surface and no hydrogen of their own. A learned potential cooled each from a melt, at 10 K/ps from 1,900 to 700 K, at no pressure. 1 more of this film's cells was dropped for beginning to crystallise. r²SCAN relaxed the cells to zero pressure, though a cube keeps a shear stress of about 1 GPa, and aged them: it put a vacancy (neutral, and +2) or a proton at each O, or a hydride beside each metal atom, relaxed, undid that and relaxed again, and kept any form that was over 0.04 eV lower with no O–O or metal–metal bond. A wider search can still find lower ones. A sputtered or ALD film isn't made so, and its structure may differ.", "known_errors": "Against PySCF's r²SCAN with all electrons in 11 small molecules, the gradients at In, Ga and Zn were on average 10 to 12% too small with the usual potentials, and 2 to 4% with semicore ones, which free the next s and p shells. With either they were about 4% too small at O, and 3% too large at H. In four cells of amorphous InGaZnO₄, semicore potentials raised In's by 10%, Ga's by 9% and Zn's by 4%. No value here is corrected for that. In five defects' cells with the usual potentials, a cutoff of 600 eV or four k-points moved an element's in r²SCAN by under 1% on average. No larger cell was tried, and no second code has repeated a film.", "lab_check": "Against seven measured couplings of Zn, Ga and O in crystalline oxides and hydroxides, r²SCAN's median miss was 20%, which misses our bar of 15%, LAK's 20% and HSE06's 18%. r²SCAN's were 20 to 26% too small at three Ga, 43% at the one Zn, and up to 17% too large at three O. With semicore potentials, which we tried afterwards, its median miss was 18%. We found none at In or H, or in a film.", "series": "Quadrupole couplings: oxygen vacancies in amorphous In–Zn oxide (In:Zn = 1:2)", "cell": {"name": "cell 2, site 138", "atoms_with_no_defect": "In24 Zn48 O84", "side_Å": 12.53, "film's_density_g/cm³": 6.17}, "charge": "0", "metals_about_the_vacant_site_in_the_perfect_film": "InZn3", "atoms_within_4_Å_of_the_defect_or_described_below,_by_their_numbers_in_this_cell,_xyz_in_Å": "the vacant site: 0.00 0.00 0.00; In 14: -0.55 -1.08 -1.52; Zn 52: 0.04 1.74 -1.06; Zn 68: 1.59 -0.38 1.94; Zn 29: -1.38 1.36 1.68; O 131: 0.24 0.88 2.58; O 127: 1.92 2.06 -0.36; O 128: -1.20 2.63 0.29; O 103: -2.62 -1.15 -0.85; O 133: -0.40 -3.03 -0.51; O 129: -1.28 -1.77 2.26; O 106: 1.91 -2.25 1.35; Zn 42: -2.89 -1.18 1.11; Zn 48: 0.03 -3.02 1.38; O 91: 1.44 -2.10 -2.47; O 126: -3.14 0.62 1.86; O 152: 3.34 0.31 1.72; Zn 47: -0.42 -0.67 3.79; In 15: 3.79 0.94 -0.23; O 138: -0.23 3.16 -2.41; Zn 69: 1.91 3.28 1.20", "about_this_form": ["This form is a minimum in r²SCAN, but not in HSE06. Relaxing it in HSE06 in our DFT code led to another structure, with a move of 0.7 Å. All values here, HSE06's included, are at r²SCAN's structure.", "In r²SCAN this form's highest filled level lies 0.3 to 0.7 eV under the conduction edge. ", "The perfect film here is a lower form of the cell, to which the search for this defect led.", "The film doesn't go back once this defect is undone, so its changes include a lasting rearrangement."], "nuclei": [{"nucleus": "¹⁷O of atom 131", "is": "the most changed O within 4 Å", "neighbours_(and_how_many_O_each_metal_has)": "Zn at 1.91 Å (3 O), Zn at 1.95 Å (4 O), Zn at 2.00 Å (4 O), Zn at 2.07 Å (5 O)", "from_the_defect_Å": 2.73, "in_the_perfect_film": "Zn at 1.96 Å (4 O), Zn at 1.97 Å (4 O), Zn at 1.99 Å (4 O), Zn at 2.04 Å (4 O)", "moved_from_there_Å": 0.15, "in_the_perfect_film_in_r²SCAN": {"C_Q_MHz": -2.28, "η": 0.86}, "C_Q_MHz": {"r²SCAN": 3.2, "LAK": 3.12, "HSE06": 3.24}, "η": {"r²SCAN": 0.16, "LAK": 0.18, "HSE06": 0.15}}, {"nucleus": "¹¹⁵In of atom 14", "is": "a metal with a share of the trapped electrons", "neighbours": "O at 2.18, 2.20, 2.28 and 2.43 Å; nearest metal Zn at 2.93 Å", "from_the_defect_Å": 1.95, "in_the_perfect_film": "O at 2.08, 2.09, 2.10, 2.20 and 2.27 Å; nearest metal Zn at 2.99 Å", "moved_from_there_Å": 0.37, "s_electrons_gained_in_r²SCAN": 0.15, "in_the_perfect_film_in_r²SCAN": {"C_Q_MHz": 170, "η": 0.49}, "C_Q_MHz": {"r²SCAN": -263, "LAK": -271, "HSE06": -283}, "η": {"r²SCAN": 0.8, "LAK": 0.74, "HSE06": 0.77}}], "other_atoms_within_4_Å": {"columns": "the atom (and its neighbours), its distance from the defect in Å, C_Q in MHz in the perfect film in r²SCAN, the same here in r²SCAN, LAK and HSE06, and η here in r²SCAN", "rows": ["Zn 52 (3 O, was 4 O) 2.04 -14.5 -7.7 -7.8 -8.0 0.74", "Zn 68 (4 O) 2.54 27.5 34.6 35.3 35.1 0.34", "Zn 29 (3 O, was 4 O) 2.56 27.6 55.7 56.7 56.0 0.01", "O 127 (InZn3) 2.84 1.48 1.27 1.19 1.36 0.69", "O 128 (Zn4) 2.90 2.53 2.07 1.94 2.17 0.92", "O 103 (InZn3) 2.99 1.56 -0.99 -1.05 -1.00 0.84", "O 133 (InZn3) 3.10 2.07 2.80 2.67 2.93 0.83", "O 129 (InZn3) 3.14 -1.99 -2.14 -2.01 -2.28 0.49", "O 106 (Zn4) 3.25 2.64 -2.46 -2.38 -2.52 0.92", "Zn 42 (4 O) 3.31 -18.8 -16.4 -16.6 -17.0 0.39", "Zn 48 (4 O) 3.32 7.6 -10.6 -10.8 -10.9 0.97", "O 91 (InZn3) 3.55 -1.52 -1.72 -1.63 -1.81 0.87", "O 126 (In2Zn2) 3.70 2.45 2.88 2.76 2.94 0.30", "O 152 (InZn3) 3.77 2.22 2.34 2.19 2.47 0.51", "Zn 47 (5 O, was 4 O) 3.87 11.4 9.7 9.8 9.7 0.24", "In 15 (5 O) 3.92 190 170 168 179 0.99", "O 138 (In2Zn) 3.98 3.90 5.21 4.81 5.50 0.10", "Zn 69 (4 O) 3.98 25.6 22.5 22.9 23.0 0.64"]}, "run_times": ["r²SCAN ground state, with core levels and field gradients, in VASP, 2 runs (155 to 156 atoms): 553 to 655 s each on 16 vCPUs (AMD EPYC, Intel Xeon).", "LAK ground state, with core levels and field gradients, in VASP (155 atoms): 740 s on 16 vCPUs (AMD EPYC).", "HSE06 ground state, with core levels and field gradients, in VASP (155 atoms): 2,235 s on 16 vCPUs (AMD EPYC)."]}